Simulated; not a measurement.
{"formula": "TiHg", "space_group": "P4/mmm", "property": "electric field gradients and quadrupole couplings", "method": {"name": "r²SCAN", "program": "dft", "known_error": "These runs use the DFT code's usual PAW data, as the ground state did."}, "notes": ["The gradients are for atoms at rest. Vzz is the tensor's principal value of largest size. A coupling is the size of eQVzz/h, for the isotope's tabulated quadrupole moment Q (Stone, IAEA, INDC(NDS)-0833, 2021).", "Spin–orbit coupling is left out, which can move the gradients at and beside Hg. In our tests it moved some heavy elements' by next to nothing, and Bi's in Bi₂Se₃ by over half.", "We haven't compared a gradient at Hg with measurement, so the known error doesn't cover it.", "The gradients are those of the magnetic state, whose order, uneven filling of the orbitals or slight distortion can give a site a gradient or an asymmetry that the structure's symmetry forbids. Where it makes a site's atoms differ, the largest is given. An NQR line leaves out the hyperfine field of that order, which would split it.", "The remaining notes are on the crystal's structure and ground state.", "r²SCAN can give a metal moments that are too large, or that the real one lacks, and can choose the wrong order."], "caution": "Some of these results are doubtful; see the notes after them.", "structure": {"cell": {"a": 3.013, "c": 4.099}, "sites": [["Ti", "1a", 0, 0, 0], ["Hg", "1d", 0.5, 0.5, 0.5]], "relaxed_in": "r²SCAN", "starting_structure": "a measured one from the Crystallography Open Database"}, "values": {"sites": {"Ti": {"Vzz_1e21_V_per_m2": 2.13, "asymmetry": 0.0, "isotope": "49Ti", "quadrupole_coupling_size_MHz": 12.7, "highest_NQR_line_MHz": 2.73}, "Hg": {"Vzz_1e21_V_per_m2": -24.9, "asymmetry": 0.0, "Vzz_axis": "along c", "isotope": "201Hg", "quadrupole_coupling_size_MHz": 233, "highest_NQR_line_MHz": 116}}}, "ground_state": {"method": "r²SCAN", "program": "dft", "energy_above_hull_meV_per_atom": 0, "magnetic_order": "antiferromagnetic"}, "notes_on_the_results": {"notes": ["At Ti, a coarser mesh of k-points may change the gradient by up to a quarter, or by 0.04 × 10²¹ V/m² where it is small."]}, "run_times": {"this_property": ["r²SCAN single point with electric field gradients (4 atoms, 13,520 k-points, spin-polarised): 86 s on 16 vCPUs (Intel Xeon).", "r²SCAN single point with electric field gradients on a coarser k-mesh as a check (4 atoms, 5,054 k-points, spin-polarised): 46 s on 4 vCPUs (Intel Xeon).", "Together these used 26 vCPU-minutes."]}}